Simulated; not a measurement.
{"formula": "Pu2ONBr", "space_group": "C2/m", "property": "band gap", "method": {"name": "HSE06, without phonons or spin–orbit coupling", "program": "dft", "known_error": "We have no test on such magnets, and in our tests on four magnetic dioxides of actinides HSE06 missed the measured gap by 0.3 eV on average."}, "notes": ["Whether the gap is direct is judged in the zone of the magnetic cell, which is twice as large as the crystal's primitive cell and folds its bands.", "Spin–orbit coupling, which is left out, splits the 5f bands of plutonium, and may change this gap markedly.", "HSE06 with spin–orbit coupling isn't set up here for magnets.", "The remaining notes are on the crystal's structure and ground state.", "A partly filled 5f shell has several states in r²SCAN, and a calculation can end in one that is up to 0.1 eV per atom above the lowest, with another gap and another ranking of the magnetic orders. In our tests, r²SCAN's volumes for metals with moments on plutonium ran from 6% too small to 10% too large.", "The ground state's moments on plutonium are the spins alone, without the orbital moments that spin–orbit coupling brings. The real moments on plutonium, and their order, may be quite different, and in many such metals they vanish.", "r²SCAN puts the filled 5f levels of plutonium too high and the empty ones too low, so the real gap may be much wider than r²SCAN's, as it was by 1.5 to 2 eV in our tests of three dioxides.", "r²SCAN can choose the wrong magnetic order, or give one to a crystal that really has none."], "caution": "The crystal's structure or ground state is in some doubt; see the notes after the results.", "values": {"band_gap_eV": 1.56, "gap_type": "indirect", "least_direct_gap_eV": 1.97, "band_gap_with_spin_orbit_eV": null}, "structure": {"cell": {"a": 13.087, "b": 3.852, "c": 9.807, "beta": 123.62}, "sites": [["Pu", "4i", 0.0508, 0, 0.3009], ["Pu", "4i", 0.3451, 0, 0.9469], ["O", "4i", 0.1468, 0, 0.9157], ["N", "4i", 0.4536, 0, 0.8222], ["Br", "4i", 0.3283, 0, 0.3812]], "relaxed_in": "r²SCAN", "starting_structure": "a calculated one from the Alexandria database"}, "ground_state": {"method": "r²SCAN", "program": "dft", "energy_above_hull_meV_per_atom": 44, "band_gap_eV": 0.06, "band_gap_with_spin_orbit_eV": 0.0, "magnetic_order": "antiferromagnetic", "kind_of_order_is_decided_in_this_method": false}, "notes_on_the_results": {"notes": ["The remaining notes are on the crystal's structure and ground state.", "The magnetic order is undecided, since the lowest states are too close to rank with confidence."]}, "run_times": {"this_property": ["HSE06 single point with band energies, 2 runs (20 atoms, 24 k-points, bands at 6 k-points, spin-polarised): 27 to 32 min each on 16 vCPUs (Intel Xeon).", "PBEsol+U single point, 2 runs (20 atoms, 12 k-points, spin-polarised): 51 s to 2.3 min each on 4 vCPUs (Intel Xeon).", "PBEsol+U search for the lowest filling of the orbitals (20 atoms, 12 k-points, spin-polarised, light settings): 13 min on 4 vCPUs (Intel Xeon).", "Together these used 17 vCPU-hours."]}}